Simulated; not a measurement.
{"formula": "Mg2TeSe", "space_group": "I-42d", "property": "phonon spectrum", "method": {"name": "harmonic phonons by finite displacements in r²SCAN+rVV10", "program": "The DFT code for the forces and phonopy 4.13 for the interpolation, with our own scripts for the force constants and sums", "known_error": "In our tests of r²SCAN on insulators without moments, the highest optical frequency at Γ, without any longitudinal shift, was typically 1.3% from the measured one (91 crystals) and the entropy at 298 K 1.2% (62), with nine in ten within about 6 and 4%, but one soft polar mode was 30% too low."}, "notes": ["The force constants are from frozen waves at 4 distinct wavevectors, on a superlattice that is at least 12 Å across.", "The LO–TO splitting is from Born charges and ε∞ found by perturbation theory with r²SCAN.", "The optical frequencies at Γ are without the shift of the longitudinal modes.", "The sums over the modes are given whether or not the crystal survives to each temperature, and leave out anharmonicity and thermal expansion.", "An instability between the calculated wavevectors could be missed, as could a weak one to a uniform strain.", "The Debye temperature is that of a Debye spectrum with the same mean frequency, and can lie far from the usual one, which rests on the sound waves.", "The dispersion's lines are in the reciprocal axes of the conventional cell, and run from Γ up to the wave that doubles the primitive cell. A point with * is interpolated, which is least sure for the lowest branches, and can make a real mode imaginary. At ζ = 0 the longitudinal modes have their shift for that direction.", "Wavevectors q are in the reciprocal axes of the conventional cell.", "The values leave out spin–orbit coupling.", "The remaining notes are on the crystal's structure and ground state.", "The gap in r²SCAN+rVV10 is typically 20 to 30% too narrow, by our tests.", "With spin–orbit coupling a gap in r²SCAN+rVV10 is usually too narrow, so it needn't be nearer the real one than the gap without."], "structure": {"cell": {"a": 6.189, "c": 12.314}, "sites": [["Mg", "8d", 0.2773, 0.25, 0.125], ["Te", "4a", 0, 0, 0], ["Se", "4b", 0, 0, 0.5]], "relaxed_in": "r²SCAN+rVV10", "starting_structure": "a calculated one from the Alexandria database"}, "values": {"has_imaginary_modes": false, "highest_frequency_cm-1": 320, "optical_frequencies_at_gamma_cm-1": [65, 65, 86, 89, 89, 90, 140, 140, 153, 235, 235, 245, 253, 253, 258, 269, 269, 272, 272, 273, 308], "highest_longitudinal_frequency_at_gamma_cm-1": 320, "frequencies_at_zone_boundary_cm-1": {"q = (1/2, 1/2, 0)": [44, 44, 47, 47, 55, 55, 86, 86, 124, 124, 148, 148, 241, 241, 248, 248, 256, 256, 271, 271, 280, 280, 300, 300], "q = (1/2, 0, 1/2)": [47, 54, 63, 66, 67, 73, 92, 94, 104, 117, 135, 142, 238, 241, 243, 251, 257, 259, 267, 270, 271, 285, 301, 307], "q = (0, 0, 1)": [51, 51, 54, 54, 66, 66, 73, 73, 105, 105, 148, 148, 234, 234, 248, 248, 252, 252, 266, 266, 299, 299, 317, 317]}, "dispersion_cm-1": {"(ζ, 0, 0)": {"ζ = 0": [0, 0, 0, 65, 65, 86, 89, 89, 90, 140, 140, 153, 235, 237, 245, 253, 258, 260, 269, 272, 272, 273, 308, 319], "ζ = 1/4*": [29, 33, 49, 67, 68, 78, 81, 90, 95, 136, 137, 149, 236, 237, 243, 255, 258, 259, 268, 271, 274, 278, 300, 316], "ζ = 1/2*": [49, 52, 54, 61, 79, 81, 86, 91, 100, 127, 129, 142, 237, 241, 242, 254, 256, 261, 266, 270, 271, 285, 297, 309], "ζ = 3/4*": [50, 52, 60, 64, 66, 73, 75, 81, 111, 112, 136, 145, 235, 239, 244, 249, 253, 260, 267, 269, 286, 295, 308, 310], "ζ = 1": [51, 51, 54, 54, 66, 66, 73, 73, 105, 105, 148, 148, 234, 234, 248, 248, 252, 252, 266, 266, 299, 299, 317, 317]}, "(ζ, ζ, 0)": {"ζ = 0": [0, 0, 0, 65, 65, 86, 89, 89, 90, 140, 140, 153, 235, 237, 245, 253, 258, 260, 269, 272, 272, 273, 308, 319], "ζ = 1/8*": [16, 25, 38, 64, 71, 80, 81, 90, 93, 138, 139, 151, 236, 237, 244, 254, 258, 260, 268, 273, 273, 276, 304, 317], "ζ = 1/4*": [30, 49, 57, 63, 68, 77, 78, 87, 92, 135, 141, 148, 236, 240, 243, 254, 256, 259, 268, 271, 273, 283, 298, 309], "ζ = 3/8*": [41, 48, 52, 58, 59, 64, 74, 93, 106, 133, 146, 148, 238, 243, 244, 252, 256, 258, 269, 271, 274, 287, 298, 300], "ζ = 1/2": [44, 44, 47, 47, 55, 55, 86, 86, 124, 124, 148, 148, 241, 241, 248, 248, 256, 256, 271, 271, 280, 280, 300, 300]}, "(0, 0, ζ)": {"ζ = 0": [0, 0, 0, 65, 65, 86, 89, 89, 90, 140, 140, 153, 235, 235, 253, 253, 256, 258, 269, 269, 272, 272, 308, 320], "ζ = 1/4*": [15, 15, 27, 65, 65, 84, 86, 86, 87, 141, 141, 149, 235, 235, 251, 253, 253, 256, 268, 268, 276, 281, 309, 320], "ζ = 1/2*": [29, 29, 52, 63, 63, 78, 81, 81, 81, 139, 144, 144, 234, 234, 246, 253, 253, 253, 268, 268, 285, 292, 311, 319], "ζ = 3/4*": [42, 42, 59, 59, 64, 71, 76, 76, 86, 124, 147, 147, 234, 234, 245, 250, 252, 252, 267, 267, 294, 299, 314, 318], "ζ = 1": [51, 51, 54, 54, 66, 66, 73, 73, 105, 105, 148, 148, 234, 234, 248, 248, 252, 252, 266, 266, 299, 299, 317, 317]}}, "density_of_states": {"bin_width_cm-1": 20, "percent_of_modes": [0, 2, 11, 13, 8, 2, 7, 5, 0, 0, 0, 6, 19, 13, 7, 6]}, "mean_frequency_cm-1": 176, "mean_frequency_by_element_cm-1": {"Mg": 238, "Te": 96, "Se": 132}, "debye_temperature_of_the_mean_frequency_K": 338, "widest_gap_cm-1": 81, "branch_groups": [{"branches": 12, "range_cm-1": [0, 153], "kinetic_energy_percent": {"Te": 44, "Se": 40, "Mg": 15}}, {"branches": 12, "range_cm-1": [234, 320], "kinetic_energy_percent": {"Mg": 85}}], "zero_point_energy_meV_per_atom": 32.7, "vibrational_free_energy_meV_per_atom": {"50 K": 32, "100 K": 27, "200 K": 6, "298 K": -25, "600 K": -163, "1000 K": -406}, "vibrational_entropy_J_per_K_mol_atoms": {"50 K": 5.3, "100 K": 13.2, "200 K": 26.0, "298 K": 34.9, "600 K": 51.7, "1000 K": 64.3}, "isochoric_heat_capacity_J_per_K_mol_atoms": {"50 K": 8.2, "100 K": 15.0, "200 K": 21.3, "298 K": 23.1, "600 K": 24.5, "1000 K": 24.8}, "isochoric_specific_heat_at_298_K_J_per_g_K": 0.363, "mean_on_site_force_constant_N_per_m": {"Mg": 89, "Te": 99, "Se": 107}, "rms_displacement_along_one_axis_at_298_K_Å": {"Mg": 0.131, "Te": 0.123, "Se": 0.119}, "rms_displacement_along_one_axis_at_0_K_Å": {"Mg": 0.062, "Te": 0.044, "Se": 0.047}, "rms_displacement_by_axis_at_298_K_Å": {"Mg": {"c": 0.131, "perpendicular to c": 0.132}, "Te": {"c": 0.124, "perpendicular to c": 0.122}, "Se": {"c": 0.116, "perpendicular to c": 0.12}}}, "ground_state": {"method": "r²SCAN+rVV10", "program": "dft", "energy_above_hull_meV_per_atom": 22, "magnetic_order": "none"}, "notes_on_the_results": {"notes": ["The zone's boundary is listed only where a wave doubles the cell. The softest mode there has 71% of its kinetic energy on Te, 17% on Mg and 12% on Se. Te moves furthest.", "The remaining notes are on the crystal's structure and ground state.", "An estimate puts this formula's other structure higher. It rests on a stored DFT result in the DFT code's r²SCAN, shifted by a fit to the scale of the DFT code's r²SCAN+rVV10. Only the shift depends on a structure that a learned potential relaxed."]}, "run_times": {"this_property": ["r²SCAN+rVV10 single point (8 atoms, 128 k-points): 19 s on 4 vCPUs (AMD EPYC).", "r²SCAN+rVV10 single point, 30 runs: from 9 s (8 atoms, 128 k-points) to 30 s (16 atoms, 64 k-points) on 16 vCPUs (AMD EPYC), summing to 8.5 min.", "r²SCAN DFPT permittivity and Born charges with their ground state (8 atoms, 75 k-points, further k-points of its own for the field's response): 12 s on 16 vCPUs (AMD EPYC).", "phonopy, phonon spectrum and thermal properties from given force constants (8 atoms): 2 s on 4 vCPUs (AMD EPYC).", "phonopy, phonon density of states from given force constants (8 atoms): 2 s on 4 vCPUs (AMD EPYC).", "phonopy, phonon dispersion from given force constants (8 atoms): 2 s on 4 vCPUs (AMD EPYC).", "Together these used 2.4 vCPU-hours."]}}